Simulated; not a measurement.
{"formula": "TiSn7O16", "space_group": "Immm", "property": "point defect", "of": {"defect": "F on O's site", "site": ["O", "8l", 0, 0.1904, 0.1189]}, "method": {"name": "HSE06 supercell at one k-point, with the atoms held where r²SCAN left them after a search in PBEsol, and corrected for its size", "program": "VASP 6.6.1, with our DFT code for the band gap and the permittivities, and pydefect 0.10.1 for the correction", "known_error": "Twenty donors' levels were 0.13 eV from measured ones on average, but the eight deeper than 0.1 eV were 0.3 off and the worst 1.2."}, "notes": ["Charges from +1 to −1 were calculated, in a supercell of 96 atoms whose images lie 9.5 Å apart. There, at one mean-value k-point, away from Γ, VASP relaxed ten defect structures with PBEsol, and then, with r²SCAN, the best at each charge that the defect held. A relaxation stops, often at its first step in the second functional, once it is predicted to gain under 4 meV more in the first or 8 meV in the second, and that gain is counted. One that runs out of steps may have up to 50 meV left. The size correction (after Kumagai and Oba) uses a static permittivity of 13.3 to 18.1 by axis. Of three sites it is on the one that is lowest at a charge of +1, by 0.30 and 0.35 eV in PBEsol. Its other charges were started only there, and on another site its levels may differ. Of the five sites that O has, only three were calculated.", "Only the nearest neighbours are listed, so longer bonds may be left out.", "In such a compound of Ti, HSE06's gap may be too wide as well as too narrow, and the levels' depths err with it.", "The remaining notes are on the crystal's structure and ground state.", "The gap in r²SCAN is typically 20 to 30% too narrow, by our tests."], "caution": "Some of these results are doubtful; see the notes after them.", "values": {"host_band_gap_eV": 3.39, "stable_charges": [1, 0], "further_charges_may_be_stable": true, "transition_levels": [{"charges": "+1/0", "above_valence_band_eV": null, "below_conduction_band_eV": null}]}, "structure": {"cell": {"a": 6.7, "b": 6.708, "c": 12.692}, "sites": [["Ti", "2a", 0, 0, 0], ["Sn", "2c", 0.5, 0.5, 0], ["Sn", "4i", 0, 0, 0.2474], ["Sn", "4j", 0.5, 0, 0.1236], ["Sn", "4j", 0.5, 0, 0.3757], ["O", "4e", 0.2988, 0, 0], ["O", "4f", 0.1955, 0.5, 0], ["O", "8l", 0, 0.1904, 0.1189], ["O", "8l", 0, 0.1944, 0.374], ["O", "8m", 0.3058, 0, 0.2499]], "relaxed_in": "r²SCAN", "starting_structure": "an ordered model of a disordered alloy, made by putting other elements into a structure from the Materials Project or the Crystallography Open Database and relaxing it with the learned potential PET-OMat"}, "ground_state": {"method": "r²SCAN", "program": "our DFT code", "energy_above_hull_meV_per_atom": 15, "magnetic_order": "none"}, "notes_on_the_results": {"notes": ["VASP then ran HSE06 on two of the defect's structures and on the perfect cell, with the atoms held. Those are the states that were stable in r²SCAN or might become so, and the hybrid hasn't tested any other charge. The valence-band top is the perfect cell's highest level, moved by r²SCAN's step from its k-point to the true top, and the gap of 3.4 eV is HSE06's by our DFT code. These values leave out spin–orbit coupling, which hardly changes the ground state's gap.", "As the Fermi level rises through the gap, the defect's charge goes from +1 to 0. (+1/0) isn't settled: at a charge of 0, the study in r²SCAN, with self-interaction taken out, traps its electron, and the hybrid binds it less than that study does, and by under 0.6 eV if at all, on a structure from that study. It isn't known whether the defect can turn negative.", "Counting from the valence-band top, the study from r²SCAN's energies, in the same gap, has (+1/0) at 2.75 eV. That study's energy at a charge of 0 isn't plain r²SCAN's, whose self-interaction tends to spread a carrier. The trapped electron's energy is taken from its orbital, as calculated in the same structure without that carrier.", "At a charge of +1, it has 2 Sn at 2.17 Å, 1 Ti at 2.21 Å and 1 O at 2.54 Å, where O had 1 Ti at 1.98 Å, 2 Sn at 2.07 Å and 1 O at 2.56 Å.", "With self-interaction taken out, the study in r²SCAN traps an electron 0.63 eV from the conduction-band bottom, at a charge of 0. Methods can differ by half an eV or more on such a carrier, even on one structure.", "At a charge of −1 the extra electrons spread widely from each of the search's usual starting structures that settled in PBEsol, whose conduction band lies too low. So four distorted starting structures were relaxed again at a k-point where that band lies 0.15 eV higher. None gave a settled structure with those electrons localised in the gap. A DX centre isn't ruled out.", "These further numbers aren't settled. A state at a charge of 0 isn't counted, since a carrier is bound less than in r²SCAN with its self-interaction taken out. If it is counted, then by HSE06's own states, at +1 and 0, (+1/0) lies 0.23 eV below the conduction-band bottom.", "No starting structure put a second electron into the first one's distortion, so a state with two may lie lower than any here, which would deepen its level or add one."]}, "run_times": {"this_property": ["Our DFT code, r²SCAN single point (24 atoms, 32 k-points): 19 s on 4 vCPUs (Intel Xeon).", "Our DFT code, HSE06 single point (24 atoms, 32 k-points): 62 s on 16 vCPUs (AMD EPYC).", "Our DFT code, r²SCAN single point with band energies (24 atoms, 75 k-points, bands at 4 k-points): 23 s on 4 vCPUs (Intel Xeon).", "Our DFT code, r²SCAN DFPT Γ-point phonons, permittivity and Born charges with their ground state (24 atoms, 72 k-points, further k-points of its own for the field's response): 95 s on 16 vCPUs (AMD EPYC).", "pydefect, finite-size charge corrections, 17 runs: 2 to 4 s each on 4 vCPUs, summing to 45 s.", "Its runs, timed or not, include those on the perfect crystal, and the semilocal search for the defect's structures."]}}